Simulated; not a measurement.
{"formula": "InN", "space_group": "P6_3mc", "property": "a dopant's or impurity's charge states, levels and formation energy", "of": {"defect": "interstitial Mn"}, "series": ["Guests between the atoms in InN (P6_3mc)", "Mn between the atoms in different crystals"], "results": {"r²SCAN": {"method": {"name": "r²SCAN supercell at one k-point, searched from several starting structures in PBEsol, corrected for its size, and set against HSE06's band edges, with the energies of the states that are stable or nearly so from a larger supercell of 140 atoms at four k-points", "program": "VASP 6.6.1 for the supercells and the alignment of the band edges, and our DFT code for the host's permittivities, gap in HSE06 and competing phases, with our own scripts for the search, the relaxations and the size correction", "known_error": "As it's run here, against 10 measured levels of interstitials (all in Si or Ge), this method was 0.08 eV off on average, or 7% of the gap (18% at worst), where guessing mid-gap is 27% off. Any that it didn't find in the gap (2) count as at its edge. That passed our mark. For impurities of all sorts it missed our pass mark in Ge, since it lacked over a fifth of the levels and it often mistook the change from one guest to another: 29 levels were 24% of the gap off on average, and mostly too high. The tests of the method as it's run here weren't blind: the calculation, and our rules for which values count, were refined after results on those cases had been seen, though nothing was fitted to them. Formation energies were checked only for 8 interstitial 3d metals in Si, and were 0.43 eV (16%) from measured ones on average, and mostly too low.", "formation_energies": "They are VASP's, all lowered by 0.09 eV, which is our DFT code's difference from it on single points at a charge of +2, each with its own elements. That is because VASP's PAW files here are lighter."}, "values": {"host_band_gap_in_HSE06_eV": 0.68, "stable_charges": [3, 2, 1], "further_charges_may_be_stable": true, "transition_levels": [{"charges": "+3/+2", "above_valence_band_eV": 0.03, "below_conduction_band_eV": 0.65}, {"charges": "+2/+1", "above_valence_band_eV": null, "below_conduction_band_eV": null}], "formation_energy_with_fermi_level_at_valence_band_top_eV": {"+4": 0.63, "+3": 0.27, "+2": 0.29, "+1": null}, "formation_energy_with_fermi_level_in_mid_gap_eV": 0.97, "growth_for_these_energies": {"chemical_potentials_from_elements_at_0_K_eV": {"Mn": -1.12}, "in_equilibrium_with": ["elemental In", "solid MnN from the Materials Project"]}, "unpaired_electrons": {"+3": 4, "+2": 5}}, "bader_charges": {"method": "Bader's partition of r²SCAN's density in our DFT code, on VASP's structures and spins, in units of e. They are usually much smaller than formal charges.", "by_the_cell's_charge": {"+3": {"guest": 1.26, "nearest_neighbours": [{"element": "N", "count": 3, "mean_charge": -1.49, "in_the_perfect_crystal": -1.56}]}, "+2": {"guest": 1.13, "nearest_neighbours": [{"element": "N", "count": 3, "mean_charge": -1.56, "in_the_perfect_crystal": -1.56}]}}}, "second_code": {"method": "Our DFT code repeated the stable states in r²SCAN as single points on VASP's structures and spins, with its own PAW files and its own energies of the elements. It then searched each for a lower electronic state, with the spin free and the atoms held. The structures, the band edges, any change in a larger supercell and any hydrogen-like estimate are taken from the first calculation, so those aren't checked.", "levels_above_valence_band": {"(+3/+2)": {"VASP_eV": 0.03, "dft_eV": 0.07, "difference_as_percent_of_the_gap": 7.4}}, "formation_energy_from_the_elements_in_mid_gap": {"VASP_eV": -0.07, "dft_eV": -0.15}, "search_by_charge": {"+3": "It found no state more than 0.05 eV lower.", "+2": "It found no state more than 0.05 eV lower."}}}, "HSE06": {"method": {"name": "HSE06 supercell at one k-point, with the atoms relaxed from where r²SCAN left them after a search in PBEsol, and corrected for its size, with r²SCAN's changes of energy in a larger supercell of 140 atoms at four k-points", "program": "Our DFT code, after the semilocal runs in VASP 6.6.1, with our own scripts for the search, the relaxations and the size correction", "known_error": "As it's run here, against 9 measured levels of interstitials (all in Si or Ge), this method was 0.13 eV off on average, or 12% of the gap (28% at worst), where guessing mid-gap is 26% off. Any that it didn't find in the gap (2) count as at its edge. That missed our pass mark, since it lacked over a fifth of the levels. It gave no value for 1 more. For impurities of all sorts it missed our pass mark in Ge, since it lacked over a fifth of the levels and it often mistook the change from one guest to another: 30 levels were 24% of the gap off on average, and mostly too high. The tests of the method as it's run here weren't blind: the calculation, and our rules for which values count, were refined after results on those cases had been seen, though nothing was fitted to them."}, "values": {"host_band_gap_eV": 0.68, "stable_charges": null, "transition_levels": [{"charges": "+2/+1", "above_valence_band_eV": null, "below_conduction_band_eV": null}, {"charges": "+1/0", "above_valence_band_eV": null, "below_conduction_band_eV": null}]}, "second_code": {"method": "For a random sample, VASP repeated this study in HSE06 with its own PAW files, from the same structures of r²SCAN's, which it relaxed. It shares the host's gap, the step from the supercell's k-point to the valence-band top, the permittivity and r²SCAN's changes in a larger supercell. It tried only the spins that r²SCAN had, and made no search for a lower state.", "result": "Neither code has a settled deep level."}}, "DD-RSH-CAM": {"method": {"name": "DD-RSH-CAM supercell at one k-point, with the atoms relaxed from where r²SCAN left them after a search in PBEsol, and also from where the other hybrid did, and corrected for its size, with r²SCAN's changes of energy in a larger supercell of 140 atoms at four k-points", "program": "Our DFT code, after the semilocal runs in VASP 6.6.1, with our own scripts for the search, the relaxations and the size correction", "known_error": "As it's run here, against 9 measured levels of interstitials (all in Si or Ge), this method was 0.23 eV off on average, or 20% of the gap (54% at worst), and mostly too high, where guessing mid-gap is 26% off. Any that it didn't find in the gap (2) count as at its edge. That missed our pass mark, since it lacked over a fifth of the levels. It gave no value for 1 more. For impurities of all sorts it missed our pass mark in Ge, since it lacked over a fifth of the levels and it often mistook the change from one guest to another: 30 levels were 23% of the gap off on average, and mostly too high. The tests of the method as it's run here weren't blind: the calculation, and our rules for which values count, were refined after results on those cases had been seen, though nothing was fitted to them."}, "values": {"host_band_gap_eV": 0.68, "stable_charges": null, "transition_levels": [{"charges": "+2/+1", "above_valence_band_eV": null, "below_conduction_band_eV": null}, {"charges": "+1/0", "above_valence_band_eV": null, "below_conduction_band_eV": null}]}, "second_code": {"method": "For a random sample, VASP repeated this study in DD-RSH-CAM with its own PAW files, from the same structures of r²SCAN's, which it relaxed. It shares the host's gap, the step from the supercell's k-point to the valence-band top, the permittivity and r²SCAN's changes in a larger supercell. It tried only the spins that r²SCAN had, and made no search for a lower state.", "result": "Neither code has a settled deep level."}}}, "agreement": "This defect has settled charges or levels only in r²SCAN, so no other functional confirms them.", "formation_energy_from_the_elements_in_mid_gap": {"about": "The guest comes from its element at 0 K, and any atom that it replaces returns to its own, so no compound limits their chemical potentials. The Fermi level is in the middle of HSE06's gap, and each method has its own lowest charge there. The elements have r²SCAN's structures and magnetic orders in each method, but for weak moments and moves worth under 0.05 eV, and any change that r²SCAN found in a larger supercell is added in each. Unless it's noted otherwise, the r²SCAN and rev-vdW-DF2 values are VASP's, shifted by our DFT code's difference from it on single points in r²SCAN. The HSE06 value comes from the same code and supercells as its levels, with no dispersion forces. The rev-vdW-DF2 value comes from single points in VASP on r²SCAN's structures and spins, at each charge within 0.5 eV of the lowest in r²SCAN. HSE06's and rev-vdW-DF2's formation energies haven't been checked against measurements.", "r²SCAN": {"program": "VASP, shifted towards our DFT code", "charge": 2, "energy_eV": -0.15}, "HSE06": {"no_value": "It isn't settled in this method."}, "rev-vdW-DF2": {"program": "VASP, shifted towards our DFT code", "charge": 2, "energy_eV": 0.52}, "agreement": {"on_the_sign": "they disagree", "spread_eV": 0.67, "spread_as_percent_of_the_mean_size": 200}}, "explaining_quantities": {"about": "These are for the first supercell, and the charges that came out stable, except those whose energy is only an estimate. Each functional relaxes from the last one's structure, and stops once it's predicted to gain under 8 meV more (16 in r²SCAN, after its first step), so distances may be a few hundredths of an Å off its own minimum, or still the last one's. One k-point can split bonds that should be equal, by as much as 6% for a soft centre in a narrow gap, and so a splitting of that size doesn't show a real distortion. A guest's move off its site may be false too. Orbitals are Kohn–Sham ones at the supercell's one k-point, which misses the band edges, and count from that functional's own valence-band top with no correction for the cell's charge, so they aren't transition levels. The nearest atoms needn't all be bonded.", "host_band_edges_on_r²SCAN's_structure_with_the_mean_potentials_aligned": {"r²SCAN": {"valence_band_top_eV": 0.0, "conduction_band_bottom_eV": 0.08}, "HSE06": {"valence_band_top_eV": -0.49, "conduction_band_bottom_eV": 0.19}}, "host_static_permittivity_in_HSE06_principal_values": [12.0, 12.0, 13.5], "r²SCAN": {"moments_and_shares": "within VASP's atomic spheres", "by_charge": {"+3": {"nearest_atoms_Å": {"N": [1.93, 1.94, 1.94], "In": [2.66]}, "largest_move_of_a_host_atom_Å": 0.3, "the_cell's_moment_μB": 4, "moment_on_the_guest_μB": 3.48, "highest_filled_orbital": {"eV": -0.16, "percent_on_the_guest": 30}, "lowest_empty_orbital": {"eV": 0.42, "percent_on_the_guest": 49}}, "+2": {"nearest_atoms_Å": {"N": [2.06, 2.06, 2.06], "In": [2.7]}, "largest_move_of_a_host_atom_Å": 0.23, "the_cell's_moment_μB": 5, "moment_on_the_guest_μB": 4.14, "highest_filled_orbital": {"eV": 0.08, "percent_on_the_guest": 40}, "lowest_empty_orbital": {"eV": 1.22, "percent_on_the_guest": 4}}}}, "HSE06": {"moments_and_shares": "Hirshfeld's and Voronoi's, in our DFT code", "by_charge": {"+2": {"is_settled": false, "nearest_atoms_Å": {"N": [2.07, 2.07, 2.07], "In": [2.7]}, "largest_move_of_a_host_atom_Å": 0.22, "the_cell's_moment_μB": 5, "moment_on_the_guest_μB": 4.22, "highest_filled_orbital": {"eV": -0.19, "percent_on_the_guest": 9}, "lowest_empty_orbital": {"eV": 1.84, "percent_on_the_guest": 2}}}}, "DD-RSH-CAM": {"moments_and_shares": "Hirshfeld's and Voronoi's, in our DFT code", "by_charge": {"+2": {"is_settled": false, "nearest_atoms_Å": {"N": [2.11, 2.11, 2.11], "In": [2.67]}, "largest_move_of_a_host_atom_Å": 0.23, "the_cell's_moment_μB": 5, "moment_on_the_guest_μB": 4.41, "highest_filled_orbital": {"eV": -0.26, "percent_on_the_guest": 1}, "lowest_empty_orbital": {"eV": 2.02, "percent_on_the_guest": 1}}}}}, "structure": {"host": {"relaxed_in": "r²SCAN", "relaxed_by": "our DFT code", "cell": {"a": 3.547, "c": 5.722}, "sites": [["In", "2b", "1/3", "2/3", 0], ["N", "2b", "1/3", "2/3", 0.3794]], "starting_structure": "a measured one from the Crystallography Open Database"}, "defect_in_r²SCAN": {"supercell_vectors_Å": [[10.642, 0.0, 0.0], [5.321, 9.217, 0.0], [0.0, 0.0, 11.444]], "the_16_nearest_atoms_from_the_guest_by_charge_Å": {"+3": [["N", -1.6, -0.94, 0.54], ["N", -0.04, 1.86, 0.53], ["N", 1.58, -0.98, 0.53], ["In", 1.92, 1.1, 1.47], ["In", -2.0, 1.1, 1.47], ["In", -0.04, -2.3, 1.46], ["In", -0.04, 2.12, -1.79], ["In", 1.82, -1.11, -1.78], ["In", -1.86, -1.09, -1.77], ["N", 1.72, 0.98, -2.26], ["N", -1.8, 1.0, -2.28], ["N", -0.02, -2.08, -2.29], ["N", 1.75, 1.0, 3.56], ["N", -1.81, 1.01, 3.55], ["N", 3.54, 2.03, 0.56], ["N", -0.03, -2.09, 3.55]], "+2": [["N", 0.02, 1.95, 0.67], ["N", -1.68, -0.98, 0.67], ["N", 1.7, -0.97, 0.67], ["In", -1.85, -1.08, -1.63], ["In", -1.91, 1.11, 1.54], ["In", 0.01, -2.22, 1.54], ["In", 1.93, 1.11, 1.54], ["In", 0.03, 2.17, -1.63], ["In", 1.89, -1.07, -1.63], ["N", -1.74, 1.02, -2.15], ["N", 0.02, -2.03, -2.15], ["N", 1.79, 1.03, -2.16], ["N", -3.57, 2.07, 0.68], ["N", -1.77, 1.04, 3.65], ["N", 0.02, -2.06, 3.65], ["N", 0.02, -4.14, 0.68]]}}}, "notes": {"on all the methods": ["Charges from +5 to +1 were calculated, in a supercell of 72 atoms whose images lie 10.6 Å apart. There, at one mean-value k-point, away from Γ, VASP relaxed 102 defect structures with PBEsol, and then, with r²SCAN, the best at each charge that the defect held. A relaxation stops, often at its first step in the second functional, once it is predicted to gain under 4 meV more in the first or 8 meV in the second (16 after its first step), and that gain is counted. One that runs out of steps may have up to 50 meV left. The size correction (after Kumagai and Oba) uses a static permittivity of 12.0 to 13.5 by axis, from our DFT code's perturbation theory with HSE06. That permittivity may not be converged. Of the structures in PBEsol, 64 began from random places, at charges of +4, +3 and +2, and six of these came to no usable end. An earlier best structure at each such charge was also relaxed further in PBEsol, towards a tolerance of 0.2 meV. Where PBEsol left other forms near the best there, the lowest few were relaxed in r²SCAN too. Last, two in PBEsol began from the best structure of a nearby charge. That stage found no clearly lower state that is counted.", "Only its likeliest places and some random ones were calculated, so a lower one may have been missed.", "A guest that takes a host atom's site, and leaves that atom between the others, can count as this defect too, but the search often misses such forms. The values aren't compared with those of the two as separate defects, which may cost less.", "Only the nearest neighbours are listed, so longer bonds may be left out.", "Every value leaves out spin–orbit coupling.", "The host was relaxed with its symmetry kept. On a coarser k-mesh that both codes took, VASP's gap with the supercell's PAW files differs from our DFT code's in HSE06 by −0.010 eV (−1.4%), and in DD-RSH-CAM by +0.002 eV (+0.3%).", "DD-RSH-CAM's share of exact exchange comes from the electronic permittivity in HSE06, since r²SCAN nearly closes the gap, and wasn't made self-consistent. Fitted to the screening in the random-phase approximation on r²SCAN's bands, its inverse range is 1.35 Å⁻¹.", "The search can still miss a lower structure. In 91 settled defects of a random sample, twelve further random starting structures at each charge that they held lowered the least energy at some Fermi level by over 0.1 eV in 11, in r²SCAN's first supercell. The median of those falls was 0.4 eV (17% of the gap), and the largest 1.9 eV. Counting unstable charges too, 27 of 424 states fell by over 0.1 eV. This record's search had one more round than was tested there, and how often that still misses a structure wasn't measured.", "To scale any error here, 0.1 eV is 15% of this crystal's gap in HSE06. The tests and other runs of ours that the methods' notes cite mostly used earlier builds of the programs."], "on r²SCAN": ["Aligned by the mean electrostatic potential, HSE06's valence-band top lies 0.49 eV below r²SCAN's, and its conduction-band bottom 0.11 eV above r²SCAN's, whose gap is 0.08 eV with the supercell's settings. Unless it is said below, a deep level stays put while those edges move, so its depth changes by that edge's shift.", "With r²SCAN, VASP also relaxed the states that are stable or nearly so in a larger supercell, of 140 atoms whose images lie 13.6 Å apart, and corrected them likewise. That changed their energies by −0.09 eV at +3 and −0.08 eV at +2. In that cell they and the perfect crystal were last relaxed with four k-points in place of one, which by itself changed their energies by up to 0.01 eV. The results include those changes, while the structures are the first cell's. Any other charge takes the change of the nearest one that was repeated. Counting from the valence-band top, the first cell alone gave (+3/+2) at 0.02 eV; (+2/+1) not settled; (+1/0) not settled.", "The level (+2/+1) isn't given: a further electron may well be held like the one before it, but this method can't show how deeply. It isn't known whether the defect can turn negative.", "At a charge of +3, with four unpaired electrons and 91% of the atoms' spin on one Mn, it has 3 N at 1.93 Å. At a charge of +2, with five unpaired electrons and 89% of the atoms' spin on one Mn, it has 3 N at 2.06 Å.", "By these energies the crystal can't form from N₂ at 1000 K and 1 bar (−1.03 eV for N), so the growth that needs the least of that gas is taken, whether or not it is the best. From its element at 0 K, whatever else that would form, it costs 1.12 eV less.", "Where Mn has a partly filled d or f shell, its levels are less sure, since r²SCAN misplaces such a shell. That near the valence-band top, and at so high a charge, (+3/+2) may not lie in the gap at all, given the error of the correction for the cell's size.", "These further numbers aren't settled. By r²SCAN's own states, at +5, +4, +3, +2 and +1, (+2/+1) lies 3.21 eV inside the conduction band. A level so far inside a band says little of the defect, since one of its two states is then far from the lowest at its charge.", "Whether a charge more negative than +1 is stable isn't known, since that turns on an energy that this method can't give.", "These numbers aren't settled, and are only for information. With the Fermi level at the valence-band top, the formation energy came out at 0.95 eV or less at a charge of +1 and 1.62 eV or less at 0. A bound isn't a run's energy, but that of the next charge with a weakly bound carrier added.", "No formation energy is given at a charge of +5, where the spin that lay lowest in PBEsol had some of its charge in a band, so that the one that was kept may be an excited state.", "At a charge of +4, where it isn't stable, the last carriers may be the band's own, which only so small a cell holds near the defect. The size correction reaches 2.8 eV in the first supercell, so the energy at a charge of +4 and +3 is less sure. The level (+3/+2) lies inside r²SCAN's own valence band, and would leave the gap if it moved with that edge to HSE06's.", "The chemical potentials rest on energies at 0 K in r²SCAN, by our DFT code, of the elements, the host and any competing phases, each relaxed within its symmetry and searched for lower magnetic states in small cells. Those phases were picked from lists of known and predicted crystals by earlier calculations and learned potentials' estimates, so one may have been missed. Unmeasured cells that seem to be only the host with a little of the guest weren't counted."], "on HSE06": ["Our DFT code then relaxed the perfect cell and seven of the defect's structures in HSE06, on the same lattice. The perfect cell's atoms hardly moved. The valence-band top and the gap of 0.68 eV are HSE06's by our DFT code for the crystal's own cell, whose atoms were relaxed likewise, but on a k-mesh and with its symmetry kept. That hardly changed the gap.", "At each structure's end our DFT code searched for a lower electronic state, with the net spin free. The atoms were held in that search, so it can miss a state that is lower only once they have moved. At a charge of +5 it found a state 0.11 eV lower, with a net moment of 2.0 μB, which isn't counted, since a carrier is in a band or a wide orbital there, which gains too much by exchange with itself in so small a cell. At a charge of +1 it found a state 1.67 eV lower, with a net moment of 4.0 μB, which isn't counted, since a carrier is in a band or a wide orbital there, which gains too much by exchange with itself in so small a cell.", "With r²SCAN, VASP also relaxed the states that are stable or nearly so in a larger supercell, of 140 atoms whose images lie 13.6 Å apart, and corrected them likewise. That changed their energies by −0.09 eV at +3 and −0.08 eV at +2. In that cell they and the perfect crystal were last relaxed with four k-points in place of one, which by itself changed their energies by up to 0.01 eV. HSE06 wasn't run in that cell, and its energies at those charges are given the same changes. Any other charge takes the change of the nearest one that was repeated.", "As the Fermi level rises through the gap, the defect's charge seems to go from +2 to +1, then 0. (+2/+1) isn't settled: at a charge of +1, a further electron may well be held like the one before it, but this method can't show by how much. (+1/0) isn't settled: at a charge of +1, a further electron may well be held like the one before it, but this method can't show by how much. It isn't known whether the defect can turn negative.", "Counting from the valence-band top, the study from r²SCAN's energies, in the same gap, has (+3/+2) at 0.02 eV; (+2/+1) not settled; (+1/0) not settled. Not all of that study's levels are settled.", "At a charge of +2, with five unpaired electrons and 84% of the atoms' spin on one Mn, it has 3 N at 2.07 Å.", "The defect's own relaxation in HSE06 gained 0.19 eV at +5, 0.03 eV at +4, 0.01 eV at +3, 0.01 eV at +2 and 0.09 eV at +1.", "Where Mn has a partly filled d or f shell, its levels are less sure, since its starting structures and spins come from semilocal functionals, and a hybrid too can misplace such a shell.", "These further numbers aren't settled. Another state at a charge of +1 isn't counted, since some of the charge is in a band. If it is counted, then by HSE06's own states, at +5, +4, +3, +2 and +1, (+2/+1) lies 0.74 eV inside the conduction band. The energy of so spread an electron depends on the cell. At its one k-point, the perfect crystal's lowest empty level lies 1.30 eV above the conduction-band bottom, and the electron gains up to 0.12 eV by exchange with itself."], "on DD-RSH-CAM": ["Our DFT code then relaxed the perfect cell and eight of the defect's structures in DD-RSH-CAM, on the same lattice. The perfect cell's atoms hardly moved. The valence-band top and the gap of 0.68 eV are DD-RSH-CAM's by our DFT code for the crystal's own cell, whose atoms were relaxed likewise, but on a k-mesh and with its symmetry kept. That hardly changed the gap. DD-RSH-CAM's share of exact exchange falls from 100% at short range to 14% at long range, which is the inverse of the crystal's electronic permittivity, and is half way between at 0.4 Å.", "At each structure's end our DFT code searched for a lower electronic state, with the net spin free. The atoms were held in that search, so it can miss a state that is lower only once they have moved. At a charge of +5 it found a state 1.19 eV lower, with a net moment of 4.0 μB, which isn't counted, since a carrier is in a band or a wide orbital there, which gains too much by exchange with itself in so small a cell. At a charge of +1 it found a state 3.85 eV lower, with a net moment of 4.0 μB, which isn't counted, since a carrier is in a band or a wide orbital there, which gains too much by exchange with itself in so small a cell.", "At a charge of +3 the defect was also relaxed from the structure and spin that it has in HSE06, which gave no clearly lower state that it holds tightly.", "With r²SCAN, VASP also relaxed the states that are stable or nearly so in a larger supercell, of 140 atoms whose images lie 13.6 Å apart, and corrected them likewise. That changed their energies by −0.09 eV at +3 and −0.08 eV at +2. In that cell they and the perfect crystal were last relaxed with four k-points in place of one, which by itself changed their energies by up to 0.01 eV. DD-RSH-CAM wasn't run in that cell, and its energies at those charges are given the same changes. Any other charge takes the change of the nearest one that was repeated.", "As the Fermi level rises through the gap, the defect's charge seems to go from +2 to +1, then 0. (+2/+1) isn't settled: at a charge of +1, a further electron may well be held like the one before it, but this method can't show by how much. (+1/0) isn't settled: at a charge of +1, a further electron may well be held like the one before it, but this method can't show by how much. It isn't known whether the defect can turn negative.", "Counting from the valence-band top, the study from r²SCAN's energies, in HSE06's gap of 0.7 eV, has (+3/+2) at 0.02 eV; (+2/+1) not settled; (+1/0) not settled. That puts (+3/+2) 0.65 eV below HSE06's conduction-band bottom. Not all of that study's levels are settled.", "At a charge of +2, with five unpaired electrons and 88% of the atoms' spin on one Mn, it has 3 N at 2.11 Å.", "The defect's own relaxation in DD-RSH-CAM gained 0.22 eV at +5, 0.11 eV at +4, 0.10 eV at +3, 0.05 eV at +2 and 0.26 eV at +1.", "Where Mn has a partly filled d or f shell, its levels are less sure, since its starting structures and spins come from semilocal functionals, and a hybrid too can misplace such a shell.", "These further numbers aren't settled. Another state at a charge of +1 isn't counted, since some of the charge is in a band. If it is counted, then by DD-RSH-CAM's own states, at +5, +4, +3, +2 and +1, (+2/+1) lies 0.78 eV inside the conduction band. The energy of so spread an electron depends on the cell. At its one k-point, the perfect crystal's lowest empty level lies 1.47 eV above the conduction-band bottom, and the electron gains up to 0.24 eV by exchange with itself."]}, "run_times": ["HSE06 single point, with a search for lower states, in our DFT code (72 atoms): 301 s on 8 vCPUs (AMD EPYC).", "HSE06 relaxation, with a search for lower states, in our DFT code, 8 runs (72 to 73 atoms): 306 to 5,044 s each on 8 vCPUs (AMD EPYC, Intel Xeon).", "HSE06 band edges of the host in our DFT code (4 atoms): 7 s on 16 vCPUs (AMD EPYC).", "HSE06 relaxation of the host's own cell in our DFT code (4 atoms): 11 s on 8 vCPUs (AMD EPYC).", "DD-RSH-CAM single point, with a search for lower states, in our DFT code (72 atoms): 409 s on 8 vCPUs (AMD EPYC).", "DD-RSH-CAM relaxation, with a search for lower states, in our DFT code, 9 runs (72 to 73 atoms): 298 to 3,401 s each on 8 vCPUs (AMD EPYC, Intel Xeon).", "DD-RSH-CAM band edges of the host in our DFT code, 2 runs (4 atoms): 10 to 19 s each on 16 vCPUs (AMD EPYC, Intel Xeon).", "DD-RSH-CAM relaxation of the host's own cell in our DFT code (4 atoms): 12 s on 8 vCPUs (AMD EPYC).", "HSE06 single point of a reference in our DFT code (29 atoms): 1,140 s on 8 vCPUs (AMD EPYC).", "r²SCAN single point, with a search for lower states, in our DFT code, 3 runs (72 to 73 atoms): 78 to 147 s each on 8 vCPUs (AMD EPYC, Intel Xeon).", "r²SCAN single point of a reference in our DFT code (29 atoms): 81 s on 8 vCPUs (AMD EPYC)."]}